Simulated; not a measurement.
{"formula": "HfZr2TaN", "space_group": "P4/mmm", "property": "optical response and colour of a metal", "method": {"name": "r²SCAN", "program": "dft", "known_error": "In our tests on 21 metals, its reflectance near 633 nm missed the measured one by 4 percentage points in the median, but by 19 to 28 in copper, TiN and AuAl₂, and in an earlier test by 38 in VN."}, "notes": ["The spectrum is that of independent particles, without local fields or spin–orbit coupling. The free electrons' damping isn't calculated, but taken as 0.1 eV. The transitions between bands are smeared by 0.1 eV, and their lifetimes, which would smooth peaks and dips, are left out.", "A reflectance is a flat surface's at normal incidence, and the colour is that of its mirror reflection in daylight. They and ε are means over polarisations. The film is free-standing and has that mean ε, and the sunlight is AM1.5G. The sphere is far smaller than the wavelength, and a value for a range is a mean over photon energy.", "The lowest plasmon is taken as the first energy at which ε₁ rises through zero with an ε₂ under 2, or under 5 if that zero is sharp. The strongest peak of energy loss can lie far higher. Over 8 eV ε₁ often grazes zero, so the plasmon can be many eV wide, and another zero could have counted. Its energy hasn't been tested against measurement."], "structure": {"cell": {"a": 4.517, "c": 4.396}, "sites": [["Hf", "1a", 0, 0, 0], ["Zr", "2e", 0, 0.5, 0.5], ["Ta", "1c", 0.5, 0.5, 0], ["N", "1b", 0, 0, 0.5]], "relaxed_in": "r²SCAN", "starting_structure": "a calculated one from the Alexandria database"}, "values": {"unscreened_plasma_energy_of_free_electrons_eV": 4.6, "polarisation_of_plasmon_and_onset": "none, as they are those of the mean ε", "lowest_plasmon_eV": 13.2, "interband_onset_eV": null, "reflectance_percent": {"450 nm": 49, "550 nm": 55, "633 nm": 56, "650 nm": 56}, "permittivity_at_633_nm": {"ε1": -0.66, "ε2": 22}, "interband_ε2": {"0.5 eV": 24, "0.75 eV": 28, "1 eV": 29, "1.25 eV": 35, "1.5 eV": 32, "2 eV": 22, "3 eV": 15, "5 eV": 7.3}, "plasmonic_quality_−ε1/ε2_at_633_nm": 0.03, "colour_CIELAB": {"L*": 79, "a*": 0, "b*": 5, "C*": 5}, "sunlight_absorbed_by_an_opaque_piece_percent": 42, "daylight_through_a_10_nm_film_percent": 23, "width_of_hyperbolic_range_eV": 0.0, "absorption_of_a_small_sphere_in_water_um2_per_um3": {"400 to 700 nm": 15, "700 to 1350 nm": 4.5}, "mean_interband_ε2_from_800_to_2500_nm": 31}, "ground_state": {"method": "r²SCAN", "program": "dft", "energy_above_hull_meV_per_atom": 96, "magnetic_order": "none"}, "notes_on_the_results": {"notes": ["The free electrons' plasma energy is 4.60 eV (4.6 across c and 4.7 along c). The mean ε₁ first rises through zero at 0.81 eV, but with an ε₂ of 33 that is too damped to count as a plasmon. The lowest zero that is sharp, or has little loss, is the plasmon at 13.20 eV.", "Up to 8 eV, the mean ε₂ of the transitions between bands has a local peak of 35 at 1.3 eV. It is already over 1 at 0.3 eV, the lowest energy that is looked at, so no onset is given. A clear window, in which it stays under 1 just above the plasmon, is looked for only where the plasmon lies under 5 eV.", "The absorption of a small sphere of it in water has no strong, clear peak between 0.5 and 5 eV, but rises to 65 μm² per μm³ by 5 eV. The sphere's plasmon needs ε₁ near −3.5 and a small ε₂.", "From 2.37 eV to 2.90 eV, ε₁ is negative for one polarisation and positive for another, and that is the widest of several such stretches. But to count as hyperbolic it has to be larger in size than ε₂ in both, and no such range is 0.05 eV wide. Within that stretch it comes nearest at 2.62 eV, where ε is −2.5 + 14i across c and 2.6 + 15i along c."]}, "run_times": {"this_property": ["r²SCAN single point with independent-particle optics (5 atoms, 640 k-points, 320-point k-mesh for the optics, 82 bands, k·p interpolation between the k-points): 57 s on 4 vCPUs (Intel Xeon)."]}}